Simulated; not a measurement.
{"formula": "LaScTaIr2", "space_group": "I-4m2", "property": "relaxed structure and formation energy", "method": {"name": "r²SCAN", "program": "dft", "known_error": "On alloys and other crystals with few anions or none in our tests, it missed measured formation enthalpies by 0.05 eV per atom and volumes by 1.5% on average. Its competing phases and elements may have used any of our builds. Put on one zero, their energies agreed within 0.13 meV per atom in nine of ten, but about one magnetic run in fifty ended in another state."}, "notes": ["A learned potential took the relaxation's first steps, and DFT finished it. No distortion of lower symmetry was looked for, except any that an order of spins or orbitals brings, so the crystal may be unstable against one.", "The values with spin–orbit coupling rest on a further run, with no atom moved. All the others leave it out.", "The hull is built from a list of measured and predicted phases of these elements, in the same method. Most of those were relaxed by a learned potential and then loosely by DFT, which in a few left the potential's cell as it was.", "In our tests the cohesive energies of 22 transition metals missed by 0.4 eV per atom on average, and a compound carries its elements' errors in proportion.", "The states at the Fermi level are averaged over about 0.1 eV.", "Our list of phases has no other structure of this formula, so none was compared."], "structure": {"cell": {"a": 4.45, "c": 10.831}, "sites": [["La", "2a", 0, 0, 0], ["Sc", "2c", 0, 0.5, 0.25], ["Ta", "2d", 0, 0.5, 0.75], ["Ir", "4e", 0, 0, 0.378]], "relaxed_in": "r²SCAN", "before_relaxation": {"source": "a calculated one from the Alexandria database", "space_group": "I-4m2", "cell": {"a": 4.457, "c": 10.905}, "sites": [["La", "2a", 0, 0, 0], ["Sc", "2c", 0, 0.5, 0.25], ["Ta", "2d", 0, 0.5, 0.75], ["Ir", "4e", 0, 0, 0.3785]]}}, "values": {"formation_energy_eV_per_atom": -0.779, "energy_above_hull_meV_per_atom": 62, "cohesive_energy_eV_per_atom": 6.81, "band_gap_eV": 0.0, "states_at_fermi_level_per_eV_per_atom": 0.71, "unenhanced_sommerfeld_coefficient_mJ_per_K2_per_mol_of_atoms": 1.66, "density_g_per_cm3": 11.6, "volume_Å3_per_atom": 21.45, "magnetic_order": "none", "formation_energy_with_spin_orbit_eV_per_atom": -0.78, "band_gap_with_spin_orbit_eV": 0.0, "states_at_fermi_level_with_spin_orbit_per_eV_per_atom": 0.81, "dimensions_of_bonding": 3, "is_polar": false, "nearest_neighbours_Å": {"Sc–Ir": 2.62, "Ta–Ir": 2.62, "La–Ir": 3.41}, "neighbours": {"La": "8 Ir at 3.41 Å, 4 Sc at 3.50 Å and 4 Ta at 3.50 Å", "Sc": "4 Ir at 2.62 Å, 4 Ta at 3.15 Å and 4 La at 3.50 Å [distorted cuboctahedron]", "Ta": "4 Ir at 2.62 Å, 4 Sc at 3.15 Å and 4 La at 3.50 Å [distorted cuboctahedron]", "Ir": "2 Sc at 2.62 Å, 2 Ta at 2.62 Å, 1 Ir at 2.64 Å and 4 La at 3.41 Å"}, "lowest_mixture_of_other_formulas": [{"formula": "ScIr", "space_group": "Pm-3m", "share_of_atoms": 0.4, "formation_energy_eV_per_atom": -1.122, "structure_is_from": "the Materials Project"}, {"formula": "Ta3Ir", "space_group": "Pm-3n", "share_of_atoms": 0.267, "formation_energy_eV_per_atom": -0.542, "structure_is_by_analogy": true}, {"formula": "La5Ir3", "space_group": "P4/ncc", "share_of_atoms": 0.178, "formation_energy_eV_per_atom": -0.729, "structure_is_from": "the Materials Project"}, {"formula": "La4Ir3", "space_group": "I-43d", "share_of_atoms": 0.156, "formation_energy_eV_per_atom": -0.76, "structure_is_by_analogy": true}], "energy_above_that_mixture_meV_per_atom": 62}, "notes_on_the_results": {"notes": ["The formation energy is relative to double hcp La, hcp Sc (ferromagnetic in r²SCAN, unlike the real metal; the moments lower that metal by about 40 meV per Sc atom), bcc Ta and fcc Ir.", "No lower state came from starting with parallel or opposed spins."]}, "run_times": {"relaxation_and_ground_state": ["The learned potential PET-MAD, first guess at the structure, which DFT may not use (5 atoms): 10 s on 4 vCPUs (Intel Xeon).", "r²SCAN single point, 8 runs: from 8 s (5 atoms, 288 k-points, light settings) to 35 s (10 atoms, 144 k-points, spin-polarised, light settings) on 4 vCPUs (AMD EPYC), summing to 2.2 min.", "r²SCAN single point (10 atoms, 144 k-points, spin-polarised, light settings): 14 s on 16 vCPUs (AMD EPYC).", "r²SCAN relaxation, 2 runs (5 atoms): 19 s (400 k-points, 5 steps) and 29 s (864 k-points, 4 steps) on 4 vCPUs (AMD EPYC).", "r²SCAN single point with band energies (5 atoms, 400 k-points, bands at 184 k-points): 24 s on 4 vCPUs (AMD EPYC).", "r²SCAN single point with density of states (5 atoms, 243 k-points, 1,944-point k-mesh for the density of states): 17 s on 4 vCPUs (AMD EPYC).", "r²SCAN+SOC single point with density of states (5 atoms, 243 k-points, 1,944-point k-mesh for the density of states): 22 s on 16 vCPUs (AMD EPYC).", "Together these used 25 vCPU-minutes."]}}